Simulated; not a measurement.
{"material": "amorphous SiO₂/largely crystalline HfO₂ with an oxide layer of 75% Al and 25% Ca", "family": "dipole layers between amorphous silica and largely crystalline hafnia", "design": {"dopant": "Ca", "codopant": "Al", "share": 75}, "added_cations_1e14_per_cm2": {"Al": 5.44, "Ca": 1.81}, "method": "Learned potentials made this structure. NEP89 quenched the two films, and PET-MAD relaxed them, and then, with every mass set to 25 u, melted the middle of the stack at 5000 K, held it at 3200 K for 4.5 ps, cooled it to 1400 K in 9 ps and then to 100 K, and relaxed it. r²SCAN at 500 eV (PAW, Γ point, dipole correction) then relaxed it for up to 12 steps, towards 0.12 eV/Å. Atoms tagged 0 stayed where the potentials put them, and those tagged 2 moved as one body. The undoped stacks' and crystalline oxides' values were calculated beforehand in the DFT code, with the same PAW files. A threshold shift is the vacuum step of a blank, which is the same stack with a layer of HfO₂, less this stack's.", "check_against_measurements": "This method missed its check: for six elements, differences between mean shifts were 0.32 V off, where 0.25 was allowed and predicting no change gives 0.44. That supports a large change's direction, and not its size. The other quantities are unchecked. Measured with Al alone, in other stacks: +40 mV for each 10¹⁴/cm² (Suarez-Segovia et al., IEEE Electron Device Letters), and +0.12 V for 0.56 nm of its oxide (Zheng et al., IEEE Transactions on Electron Devices, 2022). No measured shift was compared for Ca.", "limits": "There is no silicon channel, gate metal or fixed charge, and the layer was put at the interface by hand. The potentials have no explicit long-range electrostatics. PET-MAD's energies favour large dipoles more than r²SCAN's do, so it probably exaggerates differences between layers. The slab's free faces can set its gap. The melt's height is fixed by an assumed volume for each oxide, which the added thickness mostly repeats.", "note": "This is one small glass. Its step scatters from glass to glass by 0.6 to 1.2 V, depending on the layer, so only the mean of many is a prediction. A state's shares are as the DFT code divides it among the atoms, and another division would give other shares.", "zero_of_the_shifts": "The blank only adds HfO₂ to HfO₂, which should shift nothing, yet its vacuum step lies 0.26 ± 0.05 V from that of the stack with no layer, for an unknown cause. So the zero of these shifts is unsure by about that much, and those from the blank were mostly more negative than the measured ones. This layer's mean shift is negative from the blank and positive from the stack with no layer, so the calculation doesn't show which way it moves a threshold.", "threshold_shift_of_all_cells_V": {"mean": -0.211, "standard_error": 0.076, "cells": 126, "mean_from_the_stack_with_no_layer": 0.06}, "r2SCAN": {"vacuum_step_hafnia_less_silica_eV": -0.385, "slab_gap_eV": 3.992, "highest_filled_state_shares": {"O": 0.92, "Si": 0.0, "Hf": 0.05, "Al": 0.02, "Ca": 0.0}, "lowest_empty_state_shares": {"O": 0.49, "Si": 0.1, "Hf": 0.39, "Al": 0.01, "Ca": 0.01}, "threshold_shift_V": -1.437, "largest_force_left_eV_per_angstrom": 0.049, "dopants": {"Al": {"effective_coordination_number": 4.43, "oxygen_bond_angstrom": 1.803, "share_of_its_oxygens_on_Si": 0.32, "share_of_its_oxygens_on_Hf": 0.72}, "Ca": {"effective_coordination_number": 5.45, "oxygen_bond_angstrom": 2.381, "share_of_its_oxygens_on_Si": 0.25, "share_of_its_oxygens_on_Hf": 0.83}}, "Si_O_Si_bridges": 41, "oxygens_on_one_Si": 14, "O_O_bonds": 0}, "structure_from_the_learned_potentials": {"cell_angstrom": [10.5, 10.5, 28.0], "elements": "O O Si O O O O O O Si Si Si Si O O Si O Si O O O Si Si O O Si O O Si O O O O Si O Si Si O O Si O O O O O O O O Si O O O Si O O O O Si Si Si Si O Si Si O O O O O Si O O Hf O O Hf O Hf Hf O O O Hf Hf O O Hf O Hf O Hf O O O Hf O Hf O O O O O Hf O O O O O O O O O O O O O O O O Hf O O Hf Hf O O O Hf O O Hf Hf O O O Hf O O Hf Hf O Hf Hf Hf O Al Al Ca O O O O Al Ca Al O Al O Al O O O O", "tags": "1100100101001000111011101110101010011110011010010110010101100001001110102121212121212111222222121111122122221112111121111112112222112222122121221111111111111111111", "positions_angstrom": [[0.411, 5.037, 13.778], [4.523, 8.696, 9.679], [0.344, 5.976, 5.948], [9.718, 9.804, 5.137], [4.622, 1.994, 13.627], [4.152, 6.838, 7.635], [7.251, 0.693, 5.021], [9.427, 4.97, 10.685], [0.529, 8.757, 7.255], [7.911, 10.435, 12.868], [0.458, 9.596, 8.627], [3.5, 6.407, 6.208], [2.791, 3.963, 11.561], [6.832, 5.11, 6.498], [0.654, 3.058, 7.68], [5.507, 4.121, 6.366], [7.143, 10.008, 9.504], [8.313, 9.064, 10.129], [7.658, 5.346, 8.85], [6.113, 8.684, 7.64], [9.872, 3.01, 12.344], [4.345, 2.922, 9.144], [8.052, 5.933, 10.278], [4.323, 5.068, 5.751], [0.622, 7.428, 11.37], [1.497, 8.718, 11.164], [3.719, 4.576, 12.75], [5.189, 3.599, 7.874], [1.242, 2.041, 8.751], [5.562, 2.706, 5.494], [6.96, 6.0, 11.428], [8.28, 10.356, 7.224], [7.023, 0.947, 11.988], [6.818, 10.139, 7.907], [4.544, 0.043, 5.104], [9.919, 3.691, 13.887], [3.533, 1.15, 12.824], [5.484, 8.172, 12.193], [9.667, 9.608, 9.556], [5.759, 1.071, 5.658], [3.595, 9.379, 7.255], [1.443, 4.785, 11.422], [5.52, 2.051, 9.923], [9.48, 6.137, 6.878], [2.519, 2.309, 12.001], [8.721, 3.647, 7.228], [3.735, 7.748, 5.246], [1.658, 9.036, 9.56], [0.486, 8.895, 5.621], [0.377, 2.53, 10.091], [8.368, 7.482, 9.884], [1.92, 6.02, 6.426], [4.563, 8.34, 8.059], [1.128, 0.878, 17.401], [1.916, 9.595, 5.176], [3.721, 3.986, 10.208], [0.292, 7.362, 5.052], [4.384, 8.961, 11.307], [6.721, 2.26, 11.047], [8.717, 0.44, 5.753], [3.476, 9.358, 5.627], [0.119, 4.393, 5.469], [10.071, 3.192, 6.463], [9.587, 3.285, 10.744], [9.642, 1.796, 5.751], [0.574, 0.648, 8.251], [2.897, 2.09, 8.79], [0.95, 10.101, 11.814], [4.168, 0.05, 11.772], [8.234, 5.179, 7.365], [9.306, 0.493, 13.378], [5.866, 0.78, 7.254], [6.636, 5.913, 21.452], [5.627, 4.694, 14.523], [4.887, 7.026, 21.162], [7.486, 7.403, 12.787], [6.635, 4.54, 22.925], [4.883, 4.372, 18.758], [1.389, 3.249, 22.553], [2.973, 8.824, 17.904], [3.138, 4.54, 22.923], [6.662, 0.268, 19.246], [8.387, 8.5, 22.548], [4.756, 9.877, 18.782], [1.39, 9.755, 20.966], [5.613, 5.886, 17.121], [8.342, 4.371, 18.793], [10.105, 5.724, 19.323], [3.136, 5.913, 21.45], [3.136, 9.79, 22.924], [10.137, 0.666, 21.448], [10.137, 4.543, 22.925], [3.137, 2.099, 22.979], [6.637, 7.349, 22.977], [1.409, 9.887, 18.709], [1.388, 4.504, 20.969], [7.153, 5.038, 15.674], [5.378, 8.009, 18.476], [6.323, 3.443, 12.013], [5.054, 3.168, 17.209], [8.538, 4.183, 14.488], [8.385, 4.504, 20.97], [8.387, 3.249, 22.552], [7.094, 6.987, 14.732], [10.137, 2.101, 22.977], [3.136, 7.349, 22.975], [4.887, 1.778, 21.162], [10.137, 7.352, 22.976], [7.396, 8.903, 16.956], [1.843, 3.886, 16.797], [7.186, 9.503, 13.988], [8.385, 9.754, 20.964], [5.062, 0.567, 17.238], [10.38, 8.675, 18.164], [2.951, 6.384, 15.485], [3.121, 0.436, 19.365], [8.386, 7.029, 21.161], [8.517, 1.0, 17.417], [9.193, 6.614, 12.757], [6.604, 1.87, 17.68], [0.452, 6.279, 16.956], [6.68, 3.089, 19.26], [0.657, 1.156, 13.012], [6.637, 0.664, 21.452], [10.086, 0.464, 19.361], [3.089, 3.304, 19.055], [10.136, 9.792, 22.918], [1.388, 8.499, 22.549], [4.887, 9.751, 20.968], [1.388, 1.781, 21.162], [8.434, 9.705, 18.65], [1.528, 4.449, 18.737], [4.888, 4.502, 20.967], [6.638, 2.099, 22.978], [6.638, 9.79, 22.924], [4.888, 8.497, 22.551], [8.279, 5.995, 17.324], [8.387, 1.78, 21.161], [3.137, 0.664, 21.453], [1.348, 5.317, 15.597], [1.387, 7.029, 21.16], [3.988, 7.244, 17.07], [10.136, 5.915, 21.453], [4.888, 3.248, 22.55], [6.654, 5.655, 19.361], [9.712, 6.994, 18.075], [0.173, 5.912, 12.033], [3.158, 1.94, 17.006], [0.314, 2.554, 14.575], [8.175, 2.626, 10.314], [4.902, 8.229, 15.595], [8.204, 9.184, 11.762], [5.155, 3.619, 13.265], [4.316, 6.703, 13.694], [6.618, 8.625, 15.444], [8.242, 7.777, 18.949], [6.851, 7.023, 18.131], [7.691, 3.541, 16.993], [10.106, 1.605, 17.938], [3.205, 5.83, 18.766], [10.158, 3.26, 18.537], [2.393, 0.6, 13.847], [2.969, 8.279, 11.778]]}, "structure_after_r2SCAN": {"cell_angstrom": [10.5, 10.5, 28.0], "elements": "O O Si O O O O O O Si Si Si Si O O Si O Si O O O Si Si O O Si O O Si O O O O Si O Si Si O O Si O O O O O O O O Si O O O Si O O O O Si Si Si Si O Si Si O O O O O Si O O Hf O O Hf O Hf Hf O O O Hf Hf O O Hf O Hf O Hf O O O Hf O Hf O O O O O Hf O O O O O O O O O O O O O O O O Hf O O Hf Hf O O O Hf O O Hf Hf O O O Hf O O Hf Hf O Hf Hf Hf O Al Al Ca O O O O Al Ca Al O Al O Al O O O O", "tags": "1100100101001000111011101110101010011110011010010110010101100001001110102121212121212111222222121111122122221112111121111112112222112222122121221111111111111111111", "positions_angstrom": [[0.349, 5.09, 13.602], [4.502, 8.71, 9.658], [0.344, 5.976, 5.948], [9.718, 9.804, 5.137], [4.595, 2.023, 13.579], [4.152, 6.838, 7.635], [7.251, 0.693, 5.021], [9.391, 4.925, 10.633], [0.529, 8.757, 7.255], [7.91, 10.47, 12.884], [0.458, 9.596, 8.627], [3.5, 6.407, 6.208], [2.751, 3.935, 11.488], [6.832, 5.11, 6.498], [0.654, 3.058, 7.68], [5.507, 4.121, 6.366], [7.138, 10.039, 9.505], [8.292, 9.084, 10.14], [7.657, 5.372, 8.841], [6.113, 8.684, 7.64], [9.861, 2.945, 12.264], [4.347, 2.886, 9.115], [8.005, 5.916, 10.303], [4.323, 5.068, 5.751], [0.694, 7.395, 11.246], [1.503, 8.735, 11.149], [3.632, 4.547, 12.702], [5.189, 3.599, 7.874], [1.25, 2.03, 8.733], [5.562, 2.706, 5.494], [6.885, 5.939, 11.427], [8.28, 10.356, 7.224], [7.026, 0.975, 11.99], [6.818, 10.139, 7.907], [4.544, 0.043, 5.104], [9.887, 3.738, 13.738], [3.515, 1.167, 12.783], [5.515, 8.221, 12.107], [9.656, 9.54, 9.523], [5.759, 1.071, 5.658], [3.595, 9.379, 7.255], [1.406, 4.738, 11.28], [5.507, 1.984, 9.869], [9.48, 6.137, 6.878], [2.486, 2.285, 11.937], [8.721, 3.647, 7.228], [3.735, 7.748, 5.246], [1.684, 9.112, 9.561], [0.486, 8.895, 5.621], [0.364, 2.491, 10.056], [8.24, 7.498, 9.948], [1.92, 6.02, 6.426], [4.563, 8.34, 8.059], [1.215, 0.744, 17.166], [1.916, 9.595, 5.176], [3.726, 3.951, 10.172], [0.292, 7.362, 5.052], [4.38, 9.002, 11.275], [6.698, 2.235, 10.992], [8.717, 0.44, 5.753], [3.476, 9.358, 5.627], [0.119, 4.393, 5.469], [10.071, 3.192, 6.463], [9.563, 3.247, 10.674], [9.642, 1.796, 5.751], [0.574, 0.648, 8.251], [2.901, 2.067, 8.747], [0.89, 10.083, 11.826], [4.157, 0.086, 11.726], [8.234, 5.179, 7.365], [9.291, 0.539, 13.441], [5.866, 0.78, 7.254], [6.741, 5.795, 21.224], [5.614, 4.752, 14.362], [4.992, 6.908, 20.932], [7.474, 7.421, 12.686], [6.74, 4.422, 22.696], [4.979, 4.253, 18.556], [1.494, 3.131, 22.324], [3.054, 8.704, 17.718], [3.243, 4.422, 22.694], [6.767, 0.158, 19.031], [8.492, 8.381, 22.319], [4.87, 9.751, 18.565], [1.495, 9.636, 20.737], [5.686, 5.786, 16.942], [8.44, 4.275, 18.578], [10.19, 5.603, 19.115], [3.241, 5.795, 21.221], [3.242, 9.672, 22.696], [10.242, 0.548, 21.22], [10.242, 4.424, 22.696], [3.242, 1.981, 22.75], [6.742, 7.231, 22.748], [1.505, 9.771, 18.492], [1.494, 4.386, 20.74], [7.153, 4.987, 15.541], [5.422, 7.86, 18.329], [6.25, 3.44, 11.897], [5.176, 3.056, 16.997], [8.459, 4.16, 14.236], [8.49, 4.386, 20.741], [8.492, 3.131, 22.323], [7.147, 6.965, 14.599], [10.242, 1.983, 22.748], [3.241, 7.231, 22.746], [4.992, 1.66, 20.933], [10.242, 7.234, 22.747], [7.383, 8.708, 16.851], [2.05, 3.697, 16.605], [7.156, 9.538, 13.966], [8.49, 9.636, 20.736], [5.209, 0.42, 17.001], [10.515, 8.527, 17.888], [2.982, 6.23, 15.347], [3.231, 0.332, 19.111], [8.492, 6.91, 20.932], [8.619, 0.865, 17.182], [9.174, 6.649, 12.518], [6.719, 1.76, 17.466], [0.61, 5.946, 16.846], [6.793, 2.975, 19.047], [0.643, 1.158, 13.009], [6.742, 0.545, 21.223], [10.185, 0.341, 19.123], [3.204, 3.223, 18.858], [10.241, 9.674, 22.689], [1.493, 8.381, 22.32], [4.992, 9.633, 20.738], [1.494, 1.663, 20.933], [8.543, 9.584, 18.478], [1.603, 4.349, 18.497], [4.993, 4.384, 20.738], [6.743, 1.981, 22.749], [6.743, 9.672, 22.694], [4.993, 8.379, 22.322], [8.387, 5.921, 17.082], [8.492, 1.662, 20.932], [3.242, 0.545, 21.224], [1.459, 5.054, 15.389], [1.492, 6.911, 20.931], [4.009, 7.093, 16.944], [10.241, 5.796, 21.224], [4.993, 3.13, 22.322], [6.785, 5.566, 19.126], [9.837, 6.858, 17.848], [0.171, 5.905, 11.897], [3.285, 1.784, 16.866], [0.372, 2.721, 14.51], [8.151, 2.587, 10.25], [4.895, 8.115, 15.442], [8.251, 9.258, 11.764], [5.117, 3.64, 13.17], [4.319, 6.696, 13.599], [6.586, 8.557, 15.337], [8.396, 7.665, 18.754], [6.96, 6.984, 17.919], [7.786, 3.455, 16.775], [10.204, 1.482, 17.695], [3.291, 5.738, 18.578], [10.257, 3.137, 18.294], [2.386, 0.613, 13.816], [2.974, 8.332, 11.785]]}, "run_times": ["melt and quench of 2 cells with the learned potential PET-MAD, 64 runs (163 atoms): 1,989 to 5,285 s each on 4 vCPUs (AMD EPYC, Intel Xeon).", "r²SCAN relaxation, 127 runs (163 atoms): 100 to 832 s each on 16 vCPUs (AMD EPYC, Intel Xeon).", "HSE06 single point, 4 runs (163 atoms): 403 to 799 s each on 16 vCPUs (AMD EPYC, Intel Xeon)."]}